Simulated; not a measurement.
{"formula": "TlPdPaSe3", "space_group": "Cmcm", "property": "refractive index and optical absorption", "method": {"name": "r²SCAN+rVV10 by independent particles, moved to HSE06's gap, without excitons, local fields, phonons or spin–orbit coupling", "program": "dft", "known_error": "In our tests on 54 crystals with direct gaps over 1.2 eV, it missed the refractive index measured below the gap by 3% on average, while Abbe numbers were about a quarter too high, and absorption near the edge was often only half the measured."}, "notes": ["If p, d or f levels of Tl and Pa form a band edge, spin–orbit coupling mixes them, which can brighten a weak or forbidden transition, though not one that parity forbids. r²SCAN+rVV10 misplaces the f levels of Pa, so the transitions from or to them are unreliable.", "The onsets share the error of HSE06's gap. In our three tests on gaps that end in an empty f level, HSE06 without spin–orbit coupling lay 0 to 1.1 eV above the measured optical gap.", "The remaining notes are on the crystal's structure and ground state.", "Few compounds of Pa have been made, so a missing competing phase is likelier than usual.", "Without spin–orbit coupling, a narrow gap in r²SCAN+rVV10 of a compound of Sb, Te, Hg or Tl can be too wide as well as too narrow.", "With spin–orbit coupling a gap in r²SCAN+rVV10 is usually too narrow, so it needn't be nearer the real one than the gap without."], "caution": "Some of these results are doubtful; see the notes after them.", "values": {"refractive_index_at_long_wavelengths": 3.23, "electronic_permittivity": 10.4, "refractive_index_at_589_nm": 4.09, "refractive_index_at_589_nm_by_polarisation": {"along a": 3.87, "along b": 3.48, "along c": 4.82}, "birefringence_at_long_wavelengths": 0.416, "birefringence_at_589_nm": 1.337, "abbe_number": null, "onset_of_direct_absorption_at_1_per_μm_eV": 1.67, "onset_above_band_gap_eV": 0.37, "onset_of_direct_absorption_at_10_per_μm_eV": 1.78, "direct_absorption_at_589_nm_per_μm": 18, "efficiency_of_an_ideal_solar_cell_0.5_μm_thick_by_direct_absorption_percent": 21.9}, "structure": {"cell": {"a": 4.073, "b": 14.17, "c": 10.499}, "sites": [["Tl", "4c", 0, 0.2428, 0.25], ["Pd", "4c", 0, 0.5442, 0.25], ["Pa", "4a", 0, 0, 0], ["Se", "4c", 0, 0.9326, 0.25], ["Se", "8f", 0, 0.3657, 0.541]], "relaxed_in": "r²SCAN+rVV10", "starting_structure": "a calculated one from the Alexandria database"}, "ground_state": {"method": "r²SCAN+rVV10", "program": "dft", "energy_above_hull_meV_per_atom": 0, "magnetic_order": "none"}, "notes_on_the_results": {"notes": ["Every transition is moved up by 0.74 eV, which makes the least direct gap 1.52 eV, as in HSE06. The band gap in HSE06 is 1.29 eV, and without phonons nothing is absorbed between the two.", "The transition across r²SCAN+rVV10's least direct gap, at Γ, is forbidden or nearly so: its Kane energy 2|p|²/m is under 0.01 eV. The first transition at that point whose mean Kane energy is 1 eV or more lies 2.36 eV higher.", "The polarisations' onsets lie close together: their spread, from where one reaches 1 per μm to where all do, is 0.07 eV.", "Up to 9 eV, the mean ε₂, smoothed by 0.1 eV, has peaks of 9.4 at 2.3 eV and 10 at 4.2 eV.", "Light of 589 nm lies above the direct gap, so the index there is the real part of a complex one, which we haven't tested and which can change fast with the wavelength. The mean index doesn't rise from 656 nm to 486, where it is 3.80 and 3.27, so it has no Abbe number.", "Sunlight (AM1.5G) offers 36.0 mA/cm² above the band gap of 1.29 eV, of which a film 500 nm thick on a mirror, with no reflection at its front, absorbs 24.1 by direct transitions. With only the radiative loss of a perfect absorber with that gap, a film's efficiency would be 21.9%.", "Spin–orbit coupling, which is left out, narrows the least direct gap by 0.18 eV, and may move the onsets by as much."]}, "run_times": {"this_property": ["HSE06 single point with band energies (12 atoms, 81 k-points, bands at 7 k-points): 8.7 min on 16 vCPUs (Intel Xeon).", "r²SCAN+rVV10 single point with independent-particle optics (12 atoms, 120 k-points, 60-point k-mesh for the optics, 182 bands, k·p interpolation between the k-points): 3.0 min on 4 vCPUs (Intel Xeon).", "r²SCAN+rVV10 single point with independent-particle optics (12 atoms, 120 k-points, 1 k-point for the optics, 53 empty bands): 1.7 min on 4 vCPUs (Intel Xeon).", "Together these used 2.6 vCPU-hours."]}}